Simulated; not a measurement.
{"formula": "TlSn2(PO4)3", "space_group": "R-3c", "property": "spin–orbit splittings at the band edges", "method": {"name": "r²SCAN with spin–orbit coupling", "program": "dft", "known_error": "In our tests on 11 semiconductors with no atom heavier than tellurium, r²SCAN's split-off energies were typically 5% under the measured ones (in Carrier and Wei, arXiv:cond-mat/0403409), while its gaps are usually too narrow, and its spin splittings have had only one test against measurement (Sakano et al., arXiv:1205.3005)."}, "notes": ["The bands, and so the gap, were made self-consistent with spin–orbit coupling, with no atom moved.", "The crystal has an inversion, which with time reversal keeps every level twofold, so no band's spins are split.", "The remaining notes are on the crystal's structure and ground state.", "The gap in r²SCAN is typically 20 to 30% too narrow, by our tests."], "caution": "The crystal's structure or ground state is in some doubt; see the notes after the results.", "structure": {"cell": {"a": 8.493, "c": 24.133}, "sites": [["Tl", "6b", 0, 0, 0], ["Sn", "12c", 0, 0, 0.1532], ["P", "18e", 0.2863, 0, 0.25], ["O", "36f", 0.0257, 0.1972, 0.8999], ["O", "36f", 0.0664, 0.2215, 0.2005]], "relaxed_in": "r²SCAN", "starting_structure": "a calculated one from the Materials Cloud three-dimensional crystals database, as copied in the data set Massive Atomic Diversity"}, "values": {"r²SCAN_gap_without_the_coupling_eV": 4.14, "r²SCAN_gap_with_the_coupling_eV": 4.14, "valence_top_at": "Γ", "conduction_bottom_at": "Γ", "valence_spin_splitting_meV": 0, "valence_spin_splitting_coefficient_α_eV_Å": 0, "conduction_spin_splitting_meV": 0, "conduction_spin_splitting_coefficient_α_eV_Å": 0}, "ground_state": {"method": "r²SCAN", "program": "dft", "energy_above_hull_meV_per_atom": 6, "magnetic_order": "none"}, "notes_on_the_results": {"notes": ["Without the coupling, neither edge is a threefold level that lies clear of the other bands, so no split-off energy is given.", "The remaining notes are on the crystal's structure and ground state.", "The crystal lies 6 meV per atom above another structure of this formula, one built by analogy with a form of RbSn₂P₃O₁₂, in space group R-3."]}, "run_times": {"this_property": ["r²SCAN+SOC single point with band energies (36 atoms, 25 k-points, with a search for the band edges over many further k-points): 30 s on 16 vCPUs (AMD EPYC)."]}}